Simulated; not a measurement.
{"formula": "C10H8Hg2N6S4", "space_group": "C2/c", "property": "Bader charges", "method": {"name": "r²SCAN+rVV10, with Bader's analysis of the density", "program": "our DFT code", "known_error": "In our tests on over 100 crystals, our DFT code's and VASP's mean charges of an element differed by 0.01 e in the median, and by about 0.3 e at most, in perchlorates, where our DFT code's match a calculation with all the electrons."}, "notes": ["Sites are numbered by element in the order of the structure's list, and are given only where an element's atoms differ by 0.05 e or more.", "A Bader charge is not an oxidation state: in a salt it's usually smaller, and in an alloy it also counts how the atoms share the space.", "Our own script averages the atoms' charges, and gives any maximum of the density on a bond between two like atoms of a non-metal or metalloid to those atoms.", "The values leave out spin–orbit coupling.", "The remaining notes are on the crystal's structure and ground state.", "The gap in r²SCAN+rVV10 is typically 20 to 30% too narrow, by our tests."], "structure": {"cell": {"a": 15.035, "b": 10.894, "c": 11.133, "beta": 114.55}, "sites": [["Hg", "8f", 0.2395, 0.0893, 0.1021], ["C", "8f", 0.0598, 0.1637, 0.4542], ["C", "8f", 0.1259, 0.4676, 0.1249], ["C", "8f", 0.1342, 0.0519, 0.7999], ["C", "8f", 0.1596, 0.2077, 0.4801], ["C", "8f", 0.1745, 0.3234, 0.4384], ["N", "8f", 0.1356, 0.3835, 0.0664], ["N", "8f", 0.143, 0.0245, 0.2322], ["N", "8f", 0.2374, 0.1353, 0.5425], ["H", "8f", 0.0104, 0.2403, 0.4433], ["H", "8f", 0.0296, 0.1107, 0.3628], ["H", "8f", 0.0608, 0.1041, 0.5333], ["H", "8f", 0.113, 0.3845, 0.3883], ["S", "8f", 0.1069, 0.4117, 0.7026], ["S", "8f", 0.116, 0.1602, 0.8919]], "relaxed_in": "r²SCAN+rVV10", "starting_structure": "a measured one from the Crystallography Open Database"}, "values": {"mean_charges_e": {"Hg": 0.79, "C": 0.46, "N": -1.31, "H": 0.07, "S": 0.28}, "charges_of_unlike_sites_e": {"C1": -0.03, "C2": 0.59, "C3": 0.6, "C4": 0.57, "C5": 0.57}, "mean_basin_volumes_Å3": {"Hg": 22.9, "C": 9.9, "N": 18.1, "H": 6.2, "S": 25.9}}, "ground_state": {"method": "r²SCAN+rVV10", "program": "our DFT code", "energy_above_hull_meV_per_atom": 285, "magnetic_order": "none"}, "run_times": {"this_property": ["Our DFT code, r²SCAN+rVV10 single point with Bader charges (60 atoms, 48 k-points): 42 s on 16 vCPUs (AMD EPYC)."]}}